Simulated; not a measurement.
{"formula": "Tl3YNp2Te6", "space_group": "C2/m", "property": "effective masses", "method": {"name": "r²SCAN+rVV10 without spin–orbit coupling or phonons, as the bare bands' conductivity masses, averaged over each edge's carriers at 300 K", "program": "The DFT code and BoltzTraP2 26.3.1", "known_error": "We have no test on magnets or on f bands, whose masses depend strongly on the functional."}, "notes": ["A carrier's mass is the harmonic mean over directions.", "The distance to the next band is the least at one k-point, among the states within 0.1 eV of the edge.", "A density-of-states mass is that of one band with both spins which would hold as many carriers.", "The moments are held in their order, which a real crystal may have lost at 300 K. Another order, even of nearly the same energy, can halve or double a heavy mass.", "In reality an actinide's 5f bands are much changed by spin–orbit coupling and by correlation, which are left out, so the figures for any edge that is made of them are only a rough guide.", "Coordinates of k are in the reciprocal axes of the conventional cell.", "The remaining notes are on the crystal's structure and ground state.", "A partly filled 5f shell has several states in r²SCAN, and a calculation can end in one that is up to 0.1 eV per atom above the lowest, with another gap and another ranking of the magnetic orders.", "The ground state's moments on neptunium are the spins alone, without the orbital moments that spin–orbit coupling brings. The real moments on neptunium, and their order, may be quite different, or they may vanish.", "The ground state leaves out spin–orbit coupling, which may narrow or close its gap.", "With moments on an open 5f shell, the gap in r²SCAN+rVV10 was typically one to two thirds of HSE06's in our tests, both without spin–orbit coupling, which may narrow them.", "r²SCAN+rVV10 can choose the wrong magnetic order, or give one to a crystal that really has none."], "caution": "Some of these results are doubtful; see the notes after them.", "structure": {"cell": {"a": 7.787, "b": 13.427, "c": 8.482, "beta": 107.59}, "sites": [["Tl", "2a", 0, 0, 0], ["Tl", "4g", 0, 0.3317, 0], ["Y", "2d", 0, 0.5, 0.5], ["Np", "4h", 0, 0.1668, 0.5], ["Te", "4i", 0.2467, 0, 0.7205], ["Te", "8j", 0.2367, 0.3362, 0.7187]], "relaxed_in": "r²SCAN+rVV10", "starting_structure": "a calculated one from the Alexandria database"}, "values": {"electron_mass_mₑ": 0.72, "electron_masses_by_direction_mₑ": {"along a": 0.41, "along b": 0.69, "normal to the ab plane": 3.2}, "electron_density_of_states_mass_mₑ": 1.8, "effective_density_of_conduction_states_at_300_K_per_cm3": 6e+19, "conduction_bottom_at": "zone-boundary point k = (0.5, 0.5, −0.5)", "distance_to_the_next_conduction_band_of_its_spin_eV": 0.03, "distance_to_the_conduction_bottom_of_the_other_spin_eV": 0.35, "hole_mass_mₑ": 0.37, "hole_masses_by_direction_mₑ": {"along b": 0.27, "at 7° from [101]": 0.29, "at 2° from [10−1]": 1.0}, "hole_density_of_states_mass_mₑ": 0.25, "effective_density_of_valence_states_at_300_K_per_cm3": 3.1e+18, "valence_top_at": "zone-boundary point k = (0, 0, 0.5)", "distance_to_the_next_valence_band_of_its_spin_eV": 0.38, "distance_to_the_valence_top_of_the_other_spin_eV": 0.27}, "ground_state": {"method": "r²SCAN+rVV10", "program": "dft", "energy_above_hull_meV_per_atom": 0, "magnetic_order": "ferromagnetic", "kind_of_order_is_decided_in_this_method": false}, "notes_on_the_results": {"notes": ["HSE06 puts the conduction bottom at zone-boundary point k = (0, 1, 0), so the electrons' masses may differ from these.", "The remaining notes are on the crystal's structure and ground state.", "The magnetic order is undecided, since the lowest states are too close to rank with confidence.", "The magnetic order is in doubt, since the runs that ranked the orders may have filled the orbitals differently.", "An earlier run with moments ended about 34 meV per atom below the ground state that is given, in a state of the electrons that the final runs didn't find again. So the crystal's energy is probably too high by about that, and the differences between its magnetic orders are in doubt."]}, "run_times": {"this_property": ["r²SCAN+rVV10 single point with band energies, 6 runs (12 atoms, 100 k-points, spin-polarised): from 98 s (bands at 46 k-points) to 5.8 min (bands at 277 k-points) on 16 vCPUs (Intel Xeon), summing to 25 min.", "BoltzTraP2, band interpolation and Boltzmann transport (12 atoms, 12 bands, 733 irreducible k-points): 31 s on 4 vCPUs (Intel Xeon).", "Together these used 6.7 vCPU-hours."]}}